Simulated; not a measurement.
{"material": "amorphous SiO₂/largely crystalline HfO₂ with an oxide layer of 75% Ga and 25% Be", "family": "dipole layers between amorphous silica and largely crystalline hafnia", "design": {"dopant": "Be", "codopant": "Ga", "share": 75}, "added_cations_1e14_per_cm2": {"Be": 1.81, "Ga": 5.44}, "method": "Learned potentials made this structure. NEP89 quenched the two films, and PET-MAD relaxed them, and then, with every mass set to 25 u, melted the middle of the stack at 5000 K, held it at 3200 K for 4.5 ps, cooled it to 1400 K in 9 ps and then to 100 K, and relaxed it. r²SCAN at 500 eV (PAW, Γ point, dipole correction) then relaxed it for up to 12 steps, towards 0.12 eV/Å. Atoms tagged 0 stayed where the potentials put them, and those tagged 2 moved as one body. The undoped stacks' and crystalline oxides' values were calculated beforehand in the DFT code, with the same PAW files. A threshold shift is the vacuum step of a blank, which is the same stack with a layer of HfO₂, less this stack's.", "check_against_measurements": "This method missed its check: for six elements, differences between mean shifts were 0.32 V off, where 0.25 was allowed and predicting no change gives 0.44. That supports a large change's direction, and not its size. The other quantities are unchecked. No measured shift was compared for Be. No measured shift was compared for Ga.", "limits": "There is no silicon channel, gate metal or fixed charge, and the layer was put at the interface by hand. The potentials have no explicit long-range electrostatics. PET-MAD's energies favour large dipoles more than r²SCAN's do, so it probably exaggerates differences between layers. The slab's free faces can set its gap. The melt's height is fixed by an assumed volume for each oxide, which the added thickness mostly repeats.", "note": "This is one small glass. Its step scatters from glass to glass by 0.6 to 1.2 V, depending on the layer, so only the mean of many is a prediction. A state's shares are as the DFT code divides it among the atoms, and another division would give other shares.", "zero_of_the_shifts": "The blank only adds HfO₂ to HfO₂, which should shift nothing, yet its vacuum step lies 0.26 ± 0.05 V from that of the stack with no layer, for an unknown cause. So the zero of these shifts is unsure by about that much, and those from the blank were mostly more negative than the measured ones.", "threshold_shift_of_all_cells_V": {"mean": 0.163, "standard_error": 0.08, "cells": 128, "mean_from_the_stack_with_no_layer": 0.428}, "r2SCAN": {"vacuum_step_hafnia_less_silica_eV": -1.795, "slab_gap_eV": 4.001, "highest_filled_state_shares": {"O": 0.93, "Si": 0.01, "Hf": 0.0, "Ga": 0.03, "Be": 0.02}, "lowest_empty_state_shares": {"O": 0.56, "Si": 0.06, "Hf": 0.14, "Ga": 0.23, "Be": 0.01}, "threshold_shift_V": 1.061, "largest_force_left_eV_per_angstrom": 0.112, "dopants": {"Be": {"effective_coordination_number": 3.14, "oxygen_bond_angstrom": 1.59, "share_of_its_oxygens_on_Si": 0.71, "share_of_its_oxygens_on_Hf": 0.0}, "Ga": {"effective_coordination_number": 3.9, "oxygen_bond_angstrom": 1.867, "share_of_its_oxygens_on_Si": 0.5, "share_of_its_oxygens_on_Hf": 0.39}}, "Si_O_Si_bridges": 40, "oxygens_on_one_Si": 15, "O_O_bonds": 0}, "structure_from_the_learned_potentials": {"cell_angstrom": [10.5, 10.5, 29.0], "elements": "O O Si O O O O O O O Si O O O Si Si O O Si Si O O Si Si O O Si O Si Si O Si Si Si Si Si O Si Si O Si O Si O O O O O Si O O O O O O Si O O O O O O O Si O O Si O O O O O O Hf Hf Hf O O O Hf O O O O O Hf O O O Hf Hf Hf O O O Hf O O O O O Hf O O O O O O O Hf O O O O Hf O Hf O O Hf Hf O O O Hf O O O O O Hf O Hf Hf Hf Hf O Hf O O O Hf O Hf O O O Ga Ga O Ga O Ga Be O O O Ga O Be O Ga O", "tags": "1010001011010010111101101000001110001111111110101111000010000010000101112211222121112211111212222121121221212212111112122111222222211112111222211111111111111111111", "positions_angstrom": [[8.578, 9.061, 10.336], [10.096, 2.97, 6.409], [0.792, 9.475, 11.544], [10.276, 7.886, 8.532], [8.275, 9.634, 7.889], [0.673, 5.413, 7.65], [8.399, 5.09, 10.65], [6.567, 9.819, 5.744], [1.271, 6.243, 10.034], [8.85, 2.465, 10.942], [7.968, 6.648, 6.758], [8.232, 10.399, 15.724], [10.433, 0.871, 7.953], [6.603, 4.826, 8.75], [1.034, 8.178, 15.375], [10.237, 1.318, 6.399], [5.19, 0.243, 15.496], [0.556, 1.682, 14.709], [0.286, 2.604, 16.044], [1.663, 4.997, 10.978], [8.426, 7.992, 5.902], [3.496, 1.702, 11.396], [7.464, 2.373, 11.823], [3.906, 7.888, 8.308], [5.311, 2.43, 13.286], [9.047, 0.356, 5.774], [1.273, 0.52, 8.784], [5.052, 3.951, 6.928], [8.095, 9.594, 6.276], [8.754, 8.41, 8.84], [6.454, 3.478, 11.078], [5.153, 7.656, 11.15], [3.171, 2.523, 10.092], [2.573, 0.771, 6.244], [4.541, 2.48, 7.379], [5.128, 10.182, 6.409], [1.024, 0.247, 12.496], [1.494, 0.542, 14.041], [7.622, 9.653, 11.6], [4.157, 7.587, 12.407], [6.784, 4.925, 10.362], [9.477, 3.583, 15.677], [3.965, 1.277, 15.428], [2.874, 4.108, 10.394], [0.346, 4.077, 11.143], [2.347, 10.496, 7.68], [1.692, 8.001, 16.834], [4.578, 6.407, 8.159], [9.442, 3.848, 10.391], [1.812, 1.883, 9.443], [5.908, 6.194, 10.913], [7.171, 0.753, 11.648], [7.896, 7.128, 8.327], [5.435, 1.147, 7.091], [3.135, 2.264, 6.583], [9.962, 4.317, 7.371], [6.266, 8.791, 11.462], [4.354, 2.448, 8.986], [2.32, 7.533, 8.069], [6.473, 6.124, 6.401], [8.878, 5.3, 6.648], [1.109, 0.936, 5.564], [4.277, 8.215, 9.864], [0.96, 6.769, 8.544], [9.624, 3.639, 8.818], [4.681, 8.892, 7.294], [5.628, 5.337, 7.551], [0.643, 8.05, 12.104], [3.78, 10.468, 5.485], [8.521, 9.346, 12.894], [3.093, 1.101, 13.96], [1.0, 9.927, 10.018], [5.749, 5.672, 21.504], [7.004, 2.17, 23.086], [7.991, 4.27, 17.162], [6.136, 2.324, 19.331], [8.472, 5.674, 21.691], [5.75, 2.171, 21.504], [5.712, 0.421, 23.461], [3.228, 7.246, 17.944], [5.71, 7.427, 23.46], [1.662, 0.171, 19.299], [9.927, 8.008, 15.328], [9.933, 5.668, 13.456], [0.457, 3.923, 23.452], [9.588, 7.422, 21.979], [6.859, 7.924, 15.042], [9.689, 7.381, 19.831], [7.154, 4.172, 19.095], [3.347, 0.665, 18.406], [8.359, 0.383, 17.571], [7.006, 9.169, 23.086], [4.209, 2.906, 15.658], [3.224, 2.173, 21.7], [5.752, 9.168, 21.502], [9.586, 3.922, 21.978], [0.458, 0.422, 23.453], [7.014, 7.465, 19.636], [8.474, 9.172, 21.692], [4.704, 3.965, 19.901], [4.111, 9.279, 18.141], [4.336, 7.425, 21.99], [2.068, 5.37, 18.237], [8.153, 7.421, 23.509], [2.898, 3.923, 23.512], [4.473, 7.317, 19.73], [5.71, 3.925, 23.461], [9.43, 5.698, 17.863], [8.151, 3.922, 23.504], [1.749, 9.171, 23.086], [10.186, 3.871, 19.768], [0.456, 7.422, 23.453], [1.7, 7.57, 19.395], [1.568, 3.496, 16.372], [5.746, 5.657, 19.323], [6.798, 4.579, 15.457], [0.458, 2.027, 19.377], [0.5, 5.666, 21.496], [6.931, 6.138, 17.381], [1.75, 5.67, 23.084], [7.005, 5.672, 23.086], [2.302, 2.564, 18.856], [4.7, 2.215, 17.999], [7.001, 0.421, 19.209], [9.587, 0.423, 21.98], [3.222, 9.175, 21.7], [2.897, 0.423, 23.515], [3.222, 5.674, 21.698], [0.496, 2.17, 21.498], [8.153, 0.421, 23.507], [4.338, 0.423, 21.991], [9.715, 0.472, 19.841], [8.323, 7.483, 18.172], [0.436, 9.113, 19.407], [5.772, 9.215, 19.376], [4.338, 3.925, 21.989], [6.878, 9.047, 17.571], [3.222, 3.754, 17.51], [4.455, 5.446, 17.667], [0.499, 9.168, 21.498], [8.47, 2.172, 21.692], [1.751, 2.172, 23.084], [2.896, 7.423, 23.513], [0.447, 5.74, 19.303], [1.723, 7.07, 14.351], [4.64, 0.471, 19.962], [4.624, 5.495, 14.418], [5.411, 3.757, 14.459], [9.13, 4.2, 13.878], [4.57, 7.62, 16.251], [8.458, 8.902, 14.653], [1.432, 9.662, 14.819], [3.313, 6.445, 13.497], [0.688, 6.541, 13.116], [2.826, 0.892, 16.499], [9.522, 9.158, 17.958], [1.986, 5.598, 12.451], [5.865, 6.341, 15.706], [10.261, 1.734, 17.372], [4.07, 1.79, 12.74], [7.565, 2.317, 17.569], [5.72, 9.087, 16.03], [7.943, 2.999, 13.278]]}, "structure_after_r2SCAN": {"cell_angstrom": [10.5, 10.5, 29.0], "elements": "O O Si O O O O O O O Si O O O Si Si O O Si Si O O Si Si O O Si O Si Si O Si Si Si Si Si O Si Si O Si O Si O O O O O Si O O O O O O Si O O O O O O O Si O O Si O O O O O O Hf Hf Hf O O O Hf O O O O O Hf O O O Hf Hf Hf O O O Hf O O O O O Hf O O O O O O O Hf O O O O Hf O Hf O O Hf Hf O O O Hf O O O O O Hf O Hf Hf Hf Hf O Hf O O O Hf O Hf O O O Ga Ga O Ga O Ga Be O O O Ga O Be O Ga O", "tags": "1010001011010010111101101000001110001111111110101111000010000010000101112211222121112211111212222121121221212212111112122111222222211112111222211111111111111111111", "positions_angstrom": [[8.565, 9.073, 10.319], [10.096, 2.97, 6.409], [0.774, 9.452, 11.498], [10.276, 7.886, 8.532], [8.275, 9.634, 7.889], [0.673, 5.413, 7.65], [8.373, 5.09, 10.658], [6.567, 9.819, 5.744], [1.262, 6.208, 10.026], [8.763, 2.469, 10.911], [7.968, 6.648, 6.758], [8.218, 10.472, 15.592], [10.433, 0.871, 7.953], [6.603, 4.826, 8.75], [1.036, 8.237, 15.303], [10.237, 1.318, 6.399], [5.178, 0.264, 15.377], [0.558, 1.699, 14.564], [0.296, 2.628, 15.883], [1.626, 4.966, 10.987], [8.426, 7.992, 5.902], [3.539, 1.61, 11.319], [7.372, 2.386, 11.797], [3.906, 7.888, 8.308], [5.369, 2.36, 13.187], [9.047, 0.356, 5.774], [1.273, 0.52, 8.784], [5.052, 3.951, 6.928], [8.095, 9.594, 6.276], [8.754, 8.41, 8.84], [6.384, 3.514, 11.059], [5.144, 7.679, 11.145], [3.166, 2.5, 10.079], [2.573, 0.771, 6.244], [4.541, 2.48, 7.379], [5.128, 10.182, 6.409], [1.019, 0.249, 12.404], [1.515, 0.562, 13.928], [7.606, 9.688, 11.562], [4.127, 7.611, 12.384], [6.761, 4.948, 10.357], [9.485, 3.604, 15.554], [3.985, 1.329, 15.288], [2.853, 4.066, 10.449], [0.301, 4.054, 11.159], [2.347, 10.496, 7.68], [1.635, 8.139, 16.807], [4.578, 6.407, 8.159], [9.401, 3.838, 10.386], [1.796, 1.886, 9.439], [5.891, 6.218, 10.901], [7.105, 0.766, 11.599], [7.896, 7.128, 8.327], [5.435, 1.147, 7.091], [3.135, 2.264, 6.583], [9.962, 4.317, 7.371], [6.265, 8.795, 11.483], [4.354, 2.448, 8.986], [2.32, 7.533, 8.069], [6.473, 6.124, 6.401], [8.878, 5.3, 6.648], [1.109, 0.936, 5.564], [4.286, 8.239, 9.852], [0.96, 6.769, 8.544], [9.624, 3.639, 8.818], [4.681, 8.892, 7.294], [5.628, 5.337, 7.551], [0.656, 8.036, 12.089], [3.78, 10.468, 5.485], [8.571, 9.439, 12.819], [3.107, 1.127, 13.838], [0.997, 9.894, 9.975], [5.735, 5.686, 21.298], [6.99, 2.184, 22.879], [8.018, 4.299, 17.013], [6.144, 2.343, 19.14], [8.458, 5.688, 21.484], [5.735, 2.184, 21.297], [5.698, 0.435, 23.254], [3.22, 7.255, 17.779], [5.696, 7.44, 23.253], [1.658, 0.184, 19.117], [9.935, 8.084, 15.226], [9.879, 5.744, 13.422], [0.443, 3.936, 23.245], [9.574, 7.436, 21.772], [6.872, 7.958, 14.903], [9.685, 7.399, 19.629], [7.155, 4.208, 18.943], [3.343, 0.684, 18.233], [8.379, 0.423, 17.438], [6.992, 9.182, 22.879], [4.246, 2.954, 15.494], [3.21, 2.187, 21.493], [5.738, 9.181, 21.296], [9.572, 3.936, 21.771], [0.444, 0.435, 23.246], [7.004, 7.479, 19.462], [8.46, 9.185, 21.485], [4.675, 3.986, 19.685], [4.113, 9.303, 17.94], [4.322, 7.439, 21.783], [2.06, 5.402, 18.029], [8.139, 7.434, 23.302], [2.884, 3.936, 23.305], [4.459, 7.338, 19.522], [5.696, 3.938, 23.254], [9.43, 5.73, 17.673], [8.137, 3.936, 23.298], [1.734, 9.185, 22.879], [10.174, 3.884, 19.556], [0.442, 7.436, 23.246], [1.711, 7.547, 19.282], [1.576, 3.522, 16.205], [5.74, 5.672, 19.126], [6.875, 4.606, 15.278], [0.466, 2.041, 19.183], [0.486, 5.68, 21.289], [6.916, 6.152, 17.21], [1.736, 5.684, 22.878], [6.991, 5.686, 22.879], [2.31, 2.58, 18.687], [4.718, 2.218, 17.814], [6.999, 0.434, 19.041], [9.573, 0.437, 21.773], [3.207, 9.188, 21.493], [2.883, 0.436, 23.308], [3.208, 5.688, 21.492], [0.482, 2.184, 21.291], [8.139, 0.434, 23.3], [4.324, 0.437, 21.784], [9.707, 0.488, 19.626], [8.307, 7.506, 17.989], [0.465, 9.102, 19.176], [5.764, 9.234, 19.181], [4.324, 3.938, 21.782], [6.859, 9.054, 17.4], [3.236, 3.768, 17.343], [4.451, 5.464, 17.478], [0.484, 9.181, 21.291], [8.456, 2.185, 21.485], [1.736, 2.185, 22.877], [2.882, 7.436, 23.306], [0.444, 5.755, 19.108], [1.728, 7.072, 14.355], [4.64, 0.484, 19.768], [4.675, 5.48, 14.265], [5.496, 3.753, 14.296], [9.042, 4.284, 13.794], [4.549, 7.619, 16.063], [8.468, 8.969, 14.558], [1.504, 9.685, 14.713], [3.294, 6.449, 13.457], [0.666, 6.56, 13.093], [2.819, 0.988, 16.346], [9.504, 9.171, 17.781], [1.95, 5.588, 12.451], [5.888, 6.365, 15.514], [10.282, 1.742, 17.2], [4.12, 1.725, 12.646], [7.59, 2.353, 17.443], [5.691, 9.098, 15.872], [7.88, 3.05, 13.227]]}, "run_times": ["melt and quench of 2 cells with the learned potential PET-MAD, 64 runs (163 atoms): 2,956 to 6,486 s each on 4 vCPUs (AMD EPYC).", "r²SCAN relaxation, 128 runs (163 atoms): 114 to 1,093 s each on 16 vCPUs (AMD EPYC, Intel Xeon).", "HSE06 single point, 4 runs (163 atoms): 380 to 1,127 s each on 16 vCPUs (AMD EPYC, Intel Xeon)."]}